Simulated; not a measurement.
{"formula": "YAsO4", "space_group": "I4_1/amd", "property": "lattice thermal conductivity", "of": {"temperature_K": 300}, "method": {"name": "the phonons' Boltzmann equation with three-phonon, four-phonon and isotope scattering, and wave-like tunnelling between branches, on forces from r²SCAN", "program": "The DFT code, phono3py 4.13 and FourPhonon 1.3, with our own scripts for the force constants", "known_error": "In our test of r²SCAN near 300 K on 44 crystals that are bonded in three dimensions, it lay typically 13% above single crystals' measured values and 50% above polycrystals', and one in ten was off by a factor of 2."}, "notes": ["The crystal is taken as perfectly ordered, and any mixing of its elements on one kind of site, as in a solid solution, would usually lower the conductivity, and greatly if their masses differ widely.", "The conductivity is a mean over directions, for the perfect lattice as it is at 0 K, whether or not that survives to this temperature.", "The force constants were fitted to the forces in 76 randomly displaced supercells, with Born charges found by perturbation theory with r²SCAN.", "The strongest bonds set the cubic forces' share, which says little of a loosely held atom.", "The carriers' medians are weighted by the heat that each mode carries, and that of the free path needn't be the product of the other two. These medians follow whichever modes still carry the heat, so more scattering can raise them.", "Branches are counted from the lowest at each wavevector.", "The phonons' mesh has 686 wavevectors, and a listed mode's share of the heat is that of all its equivalent wavevectors together. The modes nearest Γ also stand for the longer waves that the mesh misses, so their shares, and those of the lowest frequencies, depend on the mesh.", "Tunnelling between branches is in the conductivity, and is left out of the shares of the heat and of the medians.", "The grains' walls are taken to scatter every phonon. The values by axis within one grain have the bulk crystal's tunnelling.", "Wavevectors q are in the reciprocal axes of the conventional cell.", "The remaining notes are on the crystal's structure and ground state.", "The gap in r²SCAN is typically 20 to 30% too narrow, by our tests."], "values": {"conductivity_W_per_m_K": 13, "conductivity_by_axis_W_per_m_K": {"a": 11, "b": 11, "c": 18}, "isotopically_pure_conductivity_W_per_m_K": 13, "conductivity_in_100_nm_grains_W_per_m_K": 8.9, "conductivity_by_axis_within_one_100_nm_grain_W_per_m_K": {"a": 7.3, "b": 7.3, "c": 12}, "frequency_below_which_heat_is_carried_in_100_nm_grains_cm-1": {"50%": 106, "90%": 233}, "percent_of_heat_by_the_lowest_three_branches_in_100_nm_grains": 59, "lattice_thermal_diffusivity_mm2_per_s": 5.8, "isochoric_heat_capacity_MJ_per_m3_K": 2.32, "heat_carriers": {"median_free_path_nm": 37, "median_speed_km_per_s": 3.5, "median_lifetime_ps": 9.8, "percent_of_heat_capacity_that_carries_half_the_heat": 2.1}, "frequency_below_which_heat_is_carried_cm-1": {"50%": 82, "90%": 203}, "percent_of_heat_by_frequency_cm-1": {"0 to 50": 21, "50 to 100": 39, "100 to 150": 17, "150 to 200": 11, "200 to 250": 6, "250 to 300": 2, "over 300": 4}, "percent_of_heat_by_branch": {"1": 33, "2": 22, "3": 16, "4": 2, "5": 2, "6": 4, "7 to 36": 21}, "modes_that_carry_the_most_heat": [{"branch": 3, "at": "q = (1/7, 0, 1/7)", "equivalent_wavevectors": 8, "frequency_cm-1": 74, "speed_km_per_s": 7.3, "lifetime_ps": 17, "percent_of_heat": 3.4}, {"branch": 1, "at": "q = (1/7, 0, 1/7)", "equivalent_wavevectors": 8, "frequency_cm-1": 31, "speed_km_per_s": 3.4, "lifetime_ps": 75, "percent_of_heat": 3.2}, {"branch": 2, "at": "q = (1/7, 0, 0)", "equivalent_wavevectors": 4, "frequency_cm-1": 25, "speed_km_per_s": 3.6, "lifetime_ps": 100, "percent_of_heat": 2.8}, {"branch": 1, "at": "q = (1/7, 0, 0)", "equivalent_wavevectors": 4, "frequency_cm-1": 14, "speed_km_per_s": 2.0, "lifetime_ps": 330, "percent_of_heat": 2.7}, {"branch": 3, "at": "q = (1/7, 1/7, 1/7)", "equivalent_wavevectors": 8, "frequency_cm-1": 82, "speed_km_per_s": 6.9, "lifetime_ps": 14, "percent_of_heat": 2.2}, {"branch": 3, "at": "q = (0, 0, 1/7)", "equivalent_wavevectors": 2, "frequency_cm-1": 62, "speed_km_per_s": 8.1, "lifetime_ps": 28, "percent_of_heat": 2.1}, {"branch": 3, "at": "q = (1/7, 0, 0)", "equivalent_wavevectors": 4, "frequency_cm-1": 48, "speed_km_per_s": 6.9, "lifetime_ps": 21, "percent_of_heat": 2.0}, {"branch": 1, "at": "q = (1/7, 1/7, 0)", "equivalent_wavevectors": 4, "frequency_cm-1": 35, "speed_km_per_s": 3.6, "lifetime_ps": 66, "percent_of_heat": 1.5}], "heat_capacity_weighted_anharmonic_linewidth_percent_of_frequency": 1.2, "cubic_forces_at_classical_thermal_displacements_percent_of_harmonic": 14, "four_phonon_percent_of_heat_carrying_phonons_scattering": 6, "tunnelling_percent_of_conductivity": 3}, "structure": {"origin_choice": 2, "cell": {"a": 7.067, "c": 6.297}, "sites": [["Y", "4a", 0, 0.75, 0.125], ["As", "4b", 0, 0.25, 0.375], ["O", "16h", 0, 0.0686, 0.2008]], "relaxed_in": "r²SCAN", "starting_structure": "a calculated one from the Materials Project"}, "ground_state": {"method": "r²SCAN", "program": "dft", "energy_above_hull_meV_per_atom": 0, "magnetic_order": "none"}, "notes_on_the_results": {"notes": ["The conductivity would be 7% higher without four-phonon scattering, and 1% higher in the relaxation-time approximation.", "Our own correction for the longest sound waves, which phono3py's mesh samples poorly, gives 11% of the conductivity.", "Tunnelling isn't calculated again for the mean values without four-phonon scattering, with one isotope of each element and in grains, but is held at 0.45 W/(m K).", "By the fitted force constants, the lowest optical mode at Γ is 92 cm⁻¹, moving the atoms mostly perpendicular to c, with 100% of its kinetic energy on O; and the lowest mode of the waves that double the cell, at the zone-boundary point q = (0, 0, 1), is 65 cm⁻¹, moving the atoms mostly perpendicular to c, with 46% of its kinetic energy on Y, 32% on As and 22% on O.", "A separate calculation of its harmonic spectrum, by frozen waves, found no imaginary mode at its own wavevectors."]}, "run_times": {"this_property": ["Drawing of randomly displaced supercells: 2 s on 4 vCPUs (AMD EPYC).", "r²SCAN single point, 38 runs: from 12 s (48 atoms, 4 k-points) to 24 s (48 atoms, 9 k-points) on 4 vCPUs (AMD EPYC), summing to 12 min.", "r²SCAN single point, 42 runs: from 8 s (60 atoms, 2×2×2 k-mesh) to 17 s (60 atoms, 9 k-points) on 16 vCPUs (AMD EPYC), summing to 7.8 min.", "r²SCAN DFPT permittivity and Born charges with their ground state (12 atoms, 4×4×4 k-mesh, further k-points of its own for the field's response): 17 s on 4 vCPUs (AMD EPYC).", "phono3py and FourPhonon, phonon Boltzmann transport with three-phonon scattering and randomly sampled four-phonon processes, after a fit of force constants to given forces (12 atoms, 686 three-phonon q-points): 2.3 min on 16 vCPUs (AMD EPYC).", "Together these used 3.5 vCPU-hours."]}}